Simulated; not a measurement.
{"formula": "Ti2IrPd", "space_group": "P4/mmm", "property": "optical response and colour of a metal", "method": {"name": "r²SCAN", "program": "dft", "known_error": "In our tests on 21 metals, its reflectance near 633 nm missed the measured one by 4 percentage points in the median, but by 19 to 28 in copper, TiN and AuAl₂, and in an earlier test by 38 in VN."}, "notes": ["The spectrum is that of independent particles, without local fields or spin–orbit coupling. The free electrons' damping isn't calculated, but taken as 0.1 eV. The transitions between bands are smeared by 0.1 eV, and their lifetimes, which would smooth peaks and dips, are left out.", "A reflectance is a flat surface's at normal incidence, and the colour is that of its mirror reflection in daylight. They and ε are means over polarisations. The film is free-standing and has that mean ε, and the sunlight is AM1.5G. The sphere is far smaller than the wavelength, and a value for a range is a mean over photon energy. The dip is the lowest clear local minimum from 390 to 750 nm, and its place is only rough.", "These are the figures of the magnetic order that is given, and can change much with that order. The plasma energy and colour can be far off if the moments are false.", "The lowest plasmon is taken as the first energy at which ε₁ rises through zero with an ε₂ under 2, or under 5 if that zero is sharp. The strongest peak of energy loss can lie far higher. Over 8 eV ε₁ often grazes zero, so the plasmon can be many eV wide, and another zero could have counted. Its energy hasn't been tested against measurement."], "caution": "The crystal's structure or ground state is in some doubt; see the notes after the results.", "structure": {"cell": {"a": 4.082, "c": 3.624}, "sites": [["Ti", "2e", 0, 0.5, 0.5], ["Ir", "1a", 0, 0, 0], ["Pd", "1c", 0.5, 0.5, 0]], "relaxed_in": "r²SCAN", "starting_structure": "a calculated one from the Alexandria database"}, "values": {"unscreened_plasma_energy_of_free_electrons_eV": 4.76, "least_unscreened_plasma_energy_over_polarisations_eV": 4.69, "polarisation_of_plasmon_and_onset": "none, as they are those of the mean ε", "lowest_plasmon_eV": 11.81, "interband_onset_eV": null, "reflectance_percent": {"450 nm": 49, "550 nm": 52, "633 nm": 59, "650 nm": 59}, "permittivity_at_633_nm": {"ε1": -4.1, "ε2": 23}, "dip_in_reflectance": {"wavelength_nm": 470, "reflectance_percent": 49}, "interband_ε2": {"0.5 eV": 50, "0.75 eV": 38, "1 eV": 36, "1.25 eV": 31, "1.5 eV": 33, "2 eV": 21, "3 eV": 19, "5 eV": 12}, "plasmonic_quality_−ε1/ε2_at_633_nm": 0.18, "colour_CIELAB": {"L*": 78, "a*": 4, "b*": 4, "C*": 5}, "sunlight_absorbed_by_an_opaque_piece_percent": 39, "daylight_through_a_10_nm_film_percent": 23, "width_of_hyperbolic_range_eV": 0.0, "absorption_of_a_small_sphere_in_water_um2_per_um3": {"400 to 700 nm": 13, "700 to 1350 nm": 4.5}, "mean_interband_ε2_from_800_to_2500_nm": 36}, "ground_state": {"method": "r²SCAN", "program": "dft", "energy_above_hull_meV_per_atom": 56, "magnetic_order": "antiferromagnetic"}, "notes_on_the_results": {"notes": ["The free electrons' plasma energy is 4.76 eV (4.7 across c and 4.9 along c). The mean ε₁ first rises through zero at 1.32 eV, but with an ε₂ of 33 that is too damped to count as a plasmon. The lowest zero that is sharp, or has little loss, is the plasmon at 11.81 eV.", "The mean ε₂ of the transitions between bands is already over 1 at 0.3 eV, the lowest energy that is looked at, so no onset is given. A clear window, in which it stays under 1 just above the plasmon, is looked for only where the plasmon lies under 5 eV.", "At 633 nm, depending on the polarisation, it reflects 61% across c and 54% along c, a contrast of 8 points by the unrounded values.", "The absorption of a small sphere of it in water has no strong, clear peak between 0.5 and 5 eV, but rises to 43 μm² per μm³ by 5 eV. The sphere's plasmon needs ε₁ near −3.5 and a small ε₂.", "From 2.85 eV to 4.20 eV, ε₁ is negative for one polarisation and positive for another, and that is the widest of several such stretches. But to count as hyperbolic it has to be larger in size than ε₂ in both, and no such range is 0.05 eV wide. Within that stretch it comes nearest at 3.76 eV, where ε is −4.7 + 15i across c and 5.8 + 17i along c.", "The remaining notes are on the crystal's structure and ground state.", "DFT often gives a metal weak moments that the real one lacks, so this one's may not be real."]}, "run_times": {"this_property": ["r²SCAN single point with independent-particle optics (8 atoms, 1,728 k-points, 140 bands, k·p interpolation between the k-points, spin-polarised): 2.3 min on 16 vCPUs (Intel Xeon)."]}}